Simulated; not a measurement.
{"formula": "Na2(H6TeO6)(SO4)", "space_group": "Cc", "property": "orbital make-up of the electronic states", "method": {"name": "r²SCAN, with Löwdin's projections of the states", "program": "our DFT code", "known_error": "In our tests on 61 crystals, our DFT code and VASP agreed within 0.05 eV on a centre and 1 point on a share nine times in ten, but another choice of orbitals often changes a share by 10 to 60% of itself, and typically moves a centre by 0.1 eV, or by 0.3 for an early metal's d and 0.7 for a metal's p."}, "notes": ["Our DFT code projects the states on free atoms' orbitals, made orthogonal by Löwdin's method, and our own script averages over energy, so counts and shares are approximate.", "A shell's centre is the mean energy of the middle 80% of its filled states, over all its element's atoms, and its marks are the means around their 10% and 90% points. Its count includes its share of the bonds, so a formally empty shell has one too.", "What a shell has below the lowest energy that is counted, as in the 2s bands of N, O and F, is left out, so its count can be short.", "Energies are from the valence-band top, and states are counted down to −12 eV, or −17 for Te 5s. A shell may have gaps between its marks, so its centre is a mean and needn't be a level. Weight in a distant band can pull a mark far out, and the centre too.", "The shares of the highest filled and the lowest empty state are means over any states that are degenerate with them. Those within 0.3 eV can differ, since a flatter band nearby can outweigh that state.", "The rest of the states lies in shells that aren't named, such as most elements' outer s, or in no orbital, as between the atoms. Most metals' empty p shells aren't projected on, so their neighbours' counts and shares take in part of that weight.", "These states are calculated without spin–orbit coupling, which would split Te 5p.", "The remaining notes are on the crystal's structure and ground state.", "The gap in r²SCAN is typically 20 to 30% too narrow, by our tests."], "structure": {"cell": {"a": 5.451, "b": 10.234, "c": 15.249, "beta": 94.36}, "sites": [["Na", "4a", 0, 0.0781, 0], ["Na", "4a", 0.1205, 0.243, 0.1905], ["H", "4a", 0.0002, 0.2925, 0.3793], ["H", "4a", 0.1209, 0.0378, 0.6952], ["H", "4a", 0.1289, 0.2675, 0.8046], ["H", "4a", 0.1412, 0.4534, 0.6675], ["H", "4a", 0.2833, 0.1152, 0.435], ["H", "4a", 0.4053, 0.4949, 0.8241], ["Te", "4a", 0.4607, 0.0074, 0.3094], ["S", "4a", 0.0741, 0.2446, 0.5619], ["O", "4a", 0.0824, 0.1073, 0.5914], ["O", "4a", 0.0966, 0.4671, 0.2003], ["O", "4a", 0.1339, 0.0169, 0.2491], ["O", "4a", 0.1578, 0.2517, 0.4705], ["O", "4a", 0.2531, 0.3249, 0.6179], ["O", "4a", 0.2846, 0.4913, 0.8692], ["O", "4a", 0.3251, 0.2019, 0.0644], ["O", "4a", 0.3208, 0.0234, 0.4193], ["O", "4a", 0.4226, 0.18, 0.8207], ["O", "4a", 0.4649, 0.1944, 0.2915]], "relaxed_in": "r²SCAN", "starting_structure": "a calculated one from the Materials Project"}, "values": {"filled_shells": {"H 1s": {"electrons_per_atom": 0.3, "centre_eV": -6.65, "lower_mark_eV": -9.6, "upper_mark_eV": -4.2}, "Te 5s": {"electrons_per_atom": 0.8, "centre_eV": -10.87, "lower_mark_eV": -11.0, "upper_mark_eV": -8.7}, "Te 5p": {"electrons_per_atom": 1.4, "centre_eV": -6.44, "lower_mark_eV": -7.7, "upper_mark_eV": -3.8}, "S 3p": {"electrons_per_atom": 1.2, "centre_eV": -5.72, "lower_mark_eV": -6.6, "upper_mark_eV": -3.7}, "O 2p": {"electrons_per_atom": 5.0, "centre_eV": -3.0, "lower_mark_eV": -7.0, "upper_mark_eV": -0.6}}, "shares_within_0.3_eV_of_the_valence_band_top_percent": {"O 2p": 99, "the rest": 1}, "shares_within_0.3_eV_of_the_conduction_band_bottom_percent": {"O 2p": 41, "Te 5s": 30, "H 1s": 6, "the rest": 23}, "shares_of_the_highest_filled_state_percent": {"O 2p": 99, "the rest": 1}, "shares_of_the_lowest_empty_state_percent": {"O 2p": 35, "Te 5s": 27, "H 1s": 7, "the rest": 30}}, "ground_state": {"method": "r²SCAN", "program": "our DFT code", "energy_above_hull_meV_per_atom": 0, "magnetic_order": "none"}, "run_times": {"this_property": ["Our DFT code, r²SCAN single point with density of states (40 atoms, 75 k-points, 576-point k-mesh for the density of states): 1.8 min on 16 vCPUs (AMD EPYC)."]}}